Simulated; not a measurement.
{"formula": "Fr2KMo3F12", "space_group": "R-3m", "property": "orbital make-up of the electronic states", "method": {"name": "r²SCAN+U (U = 2.7 eV on Mo), with Löwdin's projections of the states", "program": "our DFT code", "known_error": "In our tests on eleven compounds of Cr to Ni, VASP's U, which acts on other orbitals than our DFT code's, gave the d states 1 to 9 points more of the valence edge, in one made the lowest empty state another band's, and moved the d states' centre up by up to 0.4 eV and the anion's p down by up to 0.6 in the five where those were compared, while another choice of orbitals often changes a share by 10 to 60% of itself."}, "notes": ["Our DFT code projects the states on free atoms' orbitals, made orthogonal by Löwdin's method, and our own script averages over energy, so counts and shares are approximate.", "A shell's centre is the mean energy of the middle 80% of its filled states, over all its element's atoms, and its marks are the means around their 10% and 90% points. Its count includes its share of the bonds, so a formally empty shell has one too.", "What a shell has below the lowest energy that is counted, as in the 2s bands of N, O and F, is left out, so its count can be short.", "Energies are from the valence-band top, and states are counted down to −12 eV, or −17 for K 3p. A shell may have gaps between its marks, so its centre is a mean and needn't be a level. Weight in a distant band can pull a mark far out, and the centre too.", "The U lowers the filled states of the shell that it acts on and raises the empty ones, so these figures depend on its size.", "The shares of the highest filled and the lowest empty state are means over any states that are degenerate with them. Those within 0.3 eV can differ, since a flatter band nearby can outweigh that state.", "The rest of the states lies in shells that aren't named, such as most elements' outer s, or in no orbital, as between the atoms. Most metals' empty p shells aren't projected on, so their neighbours' counts and shares take in part of that weight.", "The values leave out spin–orbit coupling.", "The remaining notes are on the crystal's structure and ground state.", "Nearly all the compounds of Fr from which the hull is built are copies of like elements' compounds, so a missing competing phase is likelier than usual.", "The gap in r²SCAN+U may be too narrow, but a U on Mo or W can also open a gap in a crystal that is really a metal.", "r²SCAN+U can choose the wrong magnetic order, or give one to a crystal that really has none."], "caution": "The crystal's structure or ground state is in some doubt; see the notes after the results.", "structure": {"cell": {"a": 7.851, "c": 19.387}, "sites": [["Fr", "6c", 0, 0, 0.3814], ["K", "3a", 0, 0, 0], ["Mo", "9d", 0.5, 0, 0.5], ["F", "18h", 0.1319, 0.8681, 0.1571], ["F", "18h", 0.157, 0.843, 0.7291]], "relaxed_in": "r²SCAN+U (U = 2.7 eV on Mo)", "starting_structure": "a guess, made by putting other elements into another crystal's structure, with its cell estimated from like compounds, by learned potentials and a fit to DFT's volumes"}, "values": {"filled_shells": {"K 3p": {"electrons_per_atom": 6.0, "centre_eV": -12.01, "lower_mark_eV": -12.1, "upper_mark_eV": -11.9}, "Mo 4d": {"electrons_per_atom": 3.8, "centre_eV": -2.87, "lower_mark_eV": -6.8, "upper_mark_eV": -0.3}, "F 2p": {"electrons_per_atom": 5.7, "centre_eV": -4.59, "lower_mark_eV": -6.6, "upper_mark_eV": -3.0}}, "shares_within_0.3_eV_of_the_valence_band_top_percent": {"Mo 4d": 63, "F 2p": 34, "the rest": 3}, "shares_within_0.3_eV_of_the_conduction_band_bottom_percent": {"Mo 4d": 84, "F 2p": 5, "the rest": 11}, "shares_of_the_highest_filled_state_percent": {"Mo 4d": 62, "F 2p": 35, "the rest": 4}, "shares_of_the_lowest_empty_state_percent": {"Mo 4d": 76, "F 2p": 4, "the rest": 20}, "other_spins_edge_below_the_valence_band_top_eV": 0.32, "other_spins_edge_above_the_conduction_band_bottom_eV": 0.12, "top_and_bottom_have_opposite_spins": false}, "ground_state": {"method": "r²SCAN+U", "program": "our DFT code", "energy_above_hull_meV_per_atom": 6, "magnetic_order": "ferrimagnetic", "kind_of_order_is_decided_in_this_method": false}, "notes_on_the_results": {"notes": ["The highest energy at which K 3p holds most of the states is −11.94 eV, and the next band begins 4.25 eV above that.", "The remaining notes are on the crystal's structure and ground state.", "The magnetic order is undecided, since the lowest states are too close to rank with confidence.", "The gap depends on the order: in r²SCAN+U and on the same k-points, another state, with opposed spins and no net moment, has a gap that is 0.35 eV wider."]}, "run_times": {"this_property": ["Our DFT code, r²SCAN+U single point with density of states (18 atoms, 4×4×4 k-mesh, 9×9×9 k-mesh for the density of states, spin-polarised): 2.8 min on 16 vCPUs (Intel Xeon)."]}}